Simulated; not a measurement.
{"formula": "TmCd", "space_group": "Pm-3m", "property": "the elastic constants, and the bulk, shear and Young's moduli", "method": {"name": "small strains, starting from the crystal as relaxed in AM05", "program": "VASP 6.6.1", "run_in": "AM05", "as_run": ["VASP strained the relaxed crystal, in AM05."], "in_general": "The cell is strained slightly along each independent direction, its atoms are relaxed, and the elastic constants are read from the stresses, in the ground state's own method and magnetic order. The moduli are Hill's means for a dense polycrystal at 0 K. They say how a perfect crystal gives at first, and nothing of when it yields or breaks. Our DFT code, VASP or ABINIT gives the forces and stresses, and our own scripts fit the constants to them. Outside our DFT code they also relax the atoms, and they correct VASP's stress for its cutoff.", "caveats": ["Our PAW files hold the 4f electrons of Tm in the core, as those of a trivalent ion, so its 4f moments and levels are left out unless a method treats that shell by name."]}, "notes": ["VASP strained the relaxed crystal, in AM05."], "caution": "Some of these results are doubtful; see the notes after them.", "structure": {"cell": {"a": 3.639}, "sites": [["Tm", "1a", 0, 0, 0], ["Cd", "1b", 0.5, 0.5, 0.5]], "relaxed_in": "AM05", "starting_structure": "a measured one from the Crystallography Open Database"}, "values": {"bulk_modulus_in_GPa": 67, "shear_modulus_in_GPa": 31, "Young's_modulus_in_GPa": 80}, "notes_on_the_results": {"notes": ["Elastic constants in GPa (atoms relaxed under strains of about 2%): C₁₁ = 86.3, C₁₂ = 57.2, C₄₄ = 50.7.", "A polycrystal, by Hill's mean: bulk modulus 66.9 GPa, shear modulus 30.8 GPa, Young's modulus 80.1 GPa, Poisson's ratio 0.30. The crystal is so anisotropic that the mean is only a rough guide, since Reuss's and Voigt's bounds put the shear modulus between 25.4 and 36.2 GPa."]}, "run_times": {"this_calculation": ["The learned potential PET-OMat, finite-difference Hessian to precondition DFT's relaxation, 2 runs (2 atoms): 2 s each on 4 vCPUs (Intel Xeon).", "VASP, AM05 relaxation in a fixed cell for the elastic constants, 2 runs (2 atoms, 22×22×22 k-mesh, 1 step): 95 s to 2.0 min each on 16 vCPUs.", "Together these used 58 vCPU-minutes."]}}